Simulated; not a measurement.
{"formula": "Nd5Ge3C", "space_group": "P6_3/mcm", "property": "shifts of the vibrations at Γ with pressure", "method": {"name": "harmonic modes at Γ, from force constants by perturbation theory in r²SCAN, in cells with 2% less and more volume, with the shape and atoms relaxed", "program": "Our DFT code, with our own scripts for the modes and their slopes", "known_error": "In our only test on a metal, Sb, the slope was nearly twice the measured one, while in 14 insulators without moments, half of 62 measured slopes, all under 10 cm⁻¹ per GPa, were met within 0.4."}, "notes": ["A Grüneisen parameter is −d ln ν/d ln V, and a slope is that times the frequency over the bulk modulus, both at zero pressure and 0 K.", "A line whose frequency is imaginary or zero is given no shift.", "In our tests, two codes' Grüneisen parameters differed by up to 0.15 for lines above 170 cm⁻¹, and mostly by up to 0.4 for those from 90 to 150, and none under 90 was compared. For a line near 90 cm⁻¹ that pressure softens fast, they were −5.9 and −4.4.", "In our tests on 20 non-magnetic metals in r²SCAN, 1.5 times the k-points along each axis changed the highest line's Grüneisen parameter by 3% or less in 18, and by 10 and 14% in the other two.", "A negative frequency is an imaginary one.", "The k-points can move a metal's low modes far: in our tests a denser mesh raised one by half in one metal, and made a large imaginary one real in another.", "Our tests of these vibrations against measurement had no crystal with a partly filled 4f shell in the core.", "The remaining notes are on the crystal's structure and ground state.", "Nd is calculated as trivalent, with its 4f electrons held in the core, so their moment and levels are left out. Its PAW file is pslibrary's, regenerated with an added f projector that was set by agreement with VASP."], "caution": "Some of these results are doubtful; see the notes after them.", "values": {"highest_mode_slope_cm-1_per_GPa": 6.8, "highest_mode_gruneisen_parameter": 0.96, "least_gruneisen_parameter_of_modes_from_50_cm-1": -0.2, "modes": [{"frequency_cm-1": -34, "symmetry": "E1g", "allowed_in": "Raman", "gruneisen_parameter": null, "slope_cm-1_per_GPa": null, "kinetic_energy_and_motion": "Nd 68%, Ge 32%"}, {"frequency_cm-1": 52, "symmetry": "A2u", "allowed_in": "infrared", "gruneisen_parameter": 1.0, "slope_cm-1_per_GPa": 0.7, "kinetic_energy_and_motion": "Nd 77%, Ge 21%"}, {"frequency_cm-1": 59, "symmetry": "E2u", "allowed_in": "neither Raman nor infrared", "gruneisen_parameter": 3.5, "slope_cm-1_per_GPa": 2.9, "kinetic_energy_and_motion": "Ge 82%, Nd 18%"}, {"frequency_cm-1": 60, "symmetry": "E2g", "allowed_in": "Raman", "gruneisen_parameter": 2.0, "slope_cm-1_per_GPa": 1.7, "kinetic_energy_and_motion": "Nd 79%, Ge 21%"}, {"frequency_cm-1": 70, "symmetry": "E2u", "allowed_in": "neither Raman nor infrared", "gruneisen_parameter": 1.8, "slope_cm-1_per_GPa": 1.8, "kinetic_energy_and_motion": "Nd 99%"}, {"frequency_cm-1": 77, "symmetry": "A2g", "allowed_in": "neither Raman nor infrared", "gruneisen_parameter": 1.6, "slope_cm-1_per_GPa": 1.7, "kinetic_energy_and_motion": "Nd 95%"}, {"frequency_cm-1": 79, "symmetry": "B1g", "allowed_in": "neither Raman nor infrared", "gruneisen_parameter": 1.7, "slope_cm-1_per_GPa": 1.9, "kinetic_energy_and_motion": "Nd 100%"}, {"frequency_cm-1": 80, "symmetry": "E1g", "allowed_in": "Raman", "gruneisen_parameter": 1.8, "slope_cm-1_per_GPa": 2.1, "kinetic_energy_and_motion": "Nd 100%"}, {"frequency_cm-1": 82, "symmetry": "B2g", "allowed_in": "neither Raman nor infrared", "gruneisen_parameter": 1.9, "slope_cm-1_per_GPa": 2.2, "kinetic_energy_and_motion": "Ge 70%, Nd 30%"}, {"frequency_cm-1": 87, "symmetry": "E1u", "allowed_in": "infrared", "gruneisen_parameter": 0.6, "slope_cm-1_per_GPa": 0.7, "kinetic_energy_and_motion": "Nd 85%"}, {"frequency_cm-1": 91, "symmetry": "E2g", "allowed_in": "Raman", "gruneisen_parameter": 1.4, "slope_cm-1_per_GPa": 1.8, "kinetic_energy_and_motion": "Nd 89%"}, {"frequency_cm-1": 98, "symmetry": "B2u", "allowed_in": "neither Raman nor infrared", "gruneisen_parameter": 1.6, "slope_cm-1_per_GPa": 2.2, "kinetic_energy_and_motion": "Nd 98%"}, {"frequency_cm-1": 103, "symmetry": "E2u", "allowed_in": "neither Raman nor infrared", "gruneisen_parameter": 1.5, "slope_cm-1_per_GPa": 2.1, "kinetic_energy_and_motion": "Nd 83%, Ge 17%"}, {"frequency_cm-1": 104, "symmetry": "E2g", "allowed_in": "Raman", "gruneisen_parameter": 1.4, "slope_cm-1_per_GPa": 2.1, "kinetic_energy_and_motion": "Nd 98%"}, {"frequency_cm-1": 107, "symmetry": "A2u", "allowed_in": "infrared", "gruneisen_parameter": 2.0, "slope_cm-1_per_GPa": 3.0, "kinetic_energy_and_motion": "Ge 56%, Nd 44%"}, {"frequency_cm-1": 109, "symmetry": "E1g", "allowed_in": "Raman", "gruneisen_parameter": 1.6, "slope_cm-1_per_GPa": 2.4, "kinetic_energy_and_motion": "Ge 68%, Nd 32%"}, {"frequency_cm-1": 117, "symmetry": "E1u", "allowed_in": "infrared", "gruneisen_parameter": 1.5, "slope_cm-1_per_GPa": 2.4, "kinetic_energy_and_motion": "Nd 74%, Ge 26%"}, {"frequency_cm-1": 122, "symmetry": "A2g", "allowed_in": "neither Raman nor infrared", "gruneisen_parameter": -0.2, "slope_cm-1_per_GPa": -0.3, "kinetic_energy_and_motion": "Nd 60%, Ge 40%"}, {"frequency_cm-1": 125, "symmetry": "A1g", "allowed_in": "Raman", "gruneisen_parameter": 1.0, "slope_cm-1_per_GPa": 1.8, "kinetic_energy_and_motion": "Ge 92%"}, {"frequency_cm-1": 131, "symmetry": "B1u", "allowed_in": "neither Raman nor infrared", "gruneisen_parameter": 0.9, "slope_cm-1_per_GPa": 1.7, "kinetic_energy_and_motion": "Ge 78%, Nd 22%"}, {"frequency_cm-1": 133, "symmetry": "B2g", "allowed_in": "neither Raman nor infrared", "gruneisen_parameter": 0.8, "slope_cm-1_per_GPa": 1.5, "kinetic_energy_and_motion": "Nd 70%, Ge 30%"}, {"frequency_cm-1": 134, "symmetry": "E2g", "allowed_in": "Raman", "gruneisen_parameter": 1.9, "slope_cm-1_per_GPa": 3.6, "kinetic_energy_and_motion": "Ge 75%, Nd 25%"}, {"frequency_cm-1": 134, "symmetry": "B1u", "allowed_in": "neither Raman nor infrared", "gruneisen_parameter": 0.3, "slope_cm-1_per_GPa": 0.7, "kinetic_energy_and_motion": "Nd 95%"}, {"frequency_cm-1": 139, "symmetry": "E1u", "allowed_in": "infrared", "gruneisen_parameter": 1.6, "slope_cm-1_per_GPa": 3.1, "kinetic_energy_and_motion": "Ge 52%, Nd 47%"}, {"frequency_cm-1": 141, "symmetry": "E1u", "allowed_in": "infrared", "gruneisen_parameter": 2.0, "slope_cm-1_per_GPa": 4.0, "kinetic_energy_and_motion": "Ge 82%, Nd 17%"}, {"frequency_cm-1": 147, "symmetry": "E2g", "allowed_in": "Raman", "gruneisen_parameter": 1.6, "slope_cm-1_per_GPa": 3.4, "kinetic_energy_and_motion": "Ge 91%"}, {"frequency_cm-1": 164, "symmetry": "B1u", "allowed_in": "neither Raman nor infrared", "gruneisen_parameter": 1.0, "slope_cm-1_per_GPa": 2.4, "kinetic_energy_and_motion": "Nd 83%, Ge 17%"}, {"frequency_cm-1": 165, "symmetry": "A2g", "allowed_in": "neither Raman nor infrared", "gruneisen_parameter": 1.9, "slope_cm-1_per_GPa": 4.3, "kinetic_energy_and_motion": "Ge 55%, Nd 45%"}, {"frequency_cm-1": 167, "symmetry": "B2u", "allowed_in": "neither Raman nor infrared", "gruneisen_parameter": 1.4, "slope_cm-1_per_GPa": 3.3, "kinetic_energy_and_motion": "Ge 98%"}, {"frequency_cm-1": 174, "symmetry": "A1g", "allowed_in": "Raman", "gruneisen_parameter": 0.78, "slope_cm-1_per_GPa": 1.9, "kinetic_energy_and_motion": "Nd 92%"}, {"frequency_cm-1": 322, "symmetry": "E2u", "allowed_in": "neither Raman nor infrared", "gruneisen_parameter": 1.13, "slope_cm-1_per_GPa": 5.1, "kinetic_energy_and_motion": "C 99%; stretches Nd–C"}, {"frequency_cm-1": 347, "symmetry": "E1u", "allowed_in": "infrared", "gruneisen_parameter": 0.73, "slope_cm-1_per_GPa": 3.6, "kinetic_energy_and_motion": "C 96%; stretches Nd–C"}, {"frequency_cm-1": 355, "symmetry": "A2u", "allowed_in": "infrared", "gruneisen_parameter": 1.41, "slope_cm-1_per_GPa": 7.1, "kinetic_energy_and_motion": "C 97%; stretches Nd–C"}, {"frequency_cm-1": 504, "symmetry": "B1u", "allowed_in": "neither Raman nor infrared", "gruneisen_parameter": 0.96, "slope_cm-1_per_GPa": 6.8, "kinetic_energy_and_motion": "C 100%; stretches Nd–C"}], "bulk_modulus_GPa": 71, "percent_change_of_axes_for_1_percent_of_volume": {"a": 0.28, "c": 0.44}}, "structure": {"cell": {"a": 8.811, "c": 6.826}, "sites": [["Nd", "4d", "1/3", "2/3", 0], ["Nd", "6g", 0.2217, 0, 0.25], ["Ge", "6g", 0.5878, 0, 0.25], ["C", "2b", 0, 0, 0]], "relaxed_in": "r²SCAN", "starting_structure": "a calculated one from the Materials Project"}, "ground_state": {"method": "r²SCAN", "program": "our DFT code", "energy_above_hull_meV_per_atom": 86, "magnetic_order_without_4f_moments": "none"}, "notes_on_the_results": {"notes": ["If it's really a metal, free electrons largely hide the infrared lines.", "The lowest frequency is too near zero to tell whether the crystal would distort, since for such a vibration a real one under 43 cm⁻¹ can't be told from an imaginary one.", "Its harmonic spectrum, by frozen waves, has a mode of 43i cm⁻¹ at A, so the crystal may distort at 0 K, and all of this is for the undistorted structure."]}, "run_times": {"this_property": ["Our DFT code, r²SCAN relaxation in a fixed cell, 5 runs (18 atoms, 288 k-points): from 24 s (1 step) to 58 s (2 steps) on 16 vCPUs (Intel Xeon), summing to 3.3 min.", "Our DFT code, r²SCAN DFPT Γ-point phonons with their ground state, 3 runs (18 atoms, 288 k-points): 13 to 62 min each on 16 vCPUs, summing to 2.1 h.", "Together these used 34 vCPU-hours."]}}